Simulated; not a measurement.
{"formula": "FeRh6Al5", "space_group": "Cmmm", "property": "relaxed structure and formation energy", "method": {"name": "r²SCAN", "program": "dft", "known_error": "On magnetic metals in our tests, it missed measured formation enthalpies by 0.08 eV per atom and volumes by 2% on average. Its competing phases and elements may have used any of our builds. Put on one zero, their energies agreed within 0.13 meV per atom in nine of ten, but about one magnetic run in fifty ended in another state."}, "notes": ["A learned potential took the relaxation's first steps, and DFT finished it. No distortion of lower symmetry was looked for, except any that an order of spins or orbitals brings, so the crystal may be unstable against one.", "The hull is built from a list of measured and predicted phases of these elements, in the same method. Most of those were relaxed by a learned potential and then loosely by DFT, which in a few left the potential's cell as it was.", "In our tests the cohesive energies of 22 transition metals missed by 0.4 eV per atom on average, and a compound carries its elements' errors in proportion.", "The states at the Fermi level are averaged over about 0.1 eV.", "A label such as Rh1 counts that element's sites, in the structure's order.", "The formation energy is relative to ferromagnetic bcc Fe, fcc Rh and fcc Al.", "Our list of phases has no other structure of this formula, so none was compared.", "r²SCAN puts the magnetic metals Cr, Fe and Co too low in energy beside many of their compounds, so one that has been made can seem unstable, most of all where that element is among its competing phases. In our tests, the formation energies of CoSb, Co₂P, Zr₂Co, HfCo₂, FeGe, FeSi and Cr₃Si lay about 0.1 to 0.2 eV per atom above measured ones, but those of Pt's alloys with Cr or Fe (CrPt₃, FePt, FePt₃ and Fe₃Pt) lay about as far below.", "r²SCAN can give a metal moments that are too large, or that the real one lacks, and can choose the wrong order."], "values": {"formation_energy_eV_per_atom": -1.017, "energy_above_hull_meV_per_atom": 5, "cohesive_energy_eV_per_atom": 5.62, "band_gap_eV": 0.0, "states_at_fermi_level_per_eV_per_atom": 0.24, "unenhanced_sommerfeld_coefficient_mJ_per_K2_per_mol_of_atoms": 0.58, "density_g_per_cm3": 8.45, "volume_Å3_per_atom": 13.23, "magnetic_order": "antiferromagnetic", "kind_of_order_is_decided_in_this_method": true, "net_moment_μB_per_formula_unit": 0.0, "dimensions_of_bonding": 3, "is_polar": false, "nearest_neighbours_Å": {"Rh–Al": 2.57, "Fe–Rh": 2.58}, "neighbours": {"Fe": "8 Rh (4 at 2.58 and 4 at 2.59 Å) and 6 Al (4 at 2.97 and 2 at 2.98 Å)", "Rh1": "6 Al at 2.58 Å, 2 Fe at 2.58 Å and 6 Rh (1 at 2.96 and 5 at 2.99 Å)", "Rh2": "7 Al (1 at 2.57, 4 at 2.58 and 2 at 2.59 Å), 1 Fe at 2.59 Å and 6 Rh (3 at 2.97 and 3 at 2.99 Å)", "Al1": "8 Rh (4 at 2.58 and 4 at 2.59 Å), 2 Fe at 2.98 Å and 4 Al at 2.98 Å", "Al2": "8 Rh (6 at 2.58 and 2 at 2.59 Å), 2 Fe at 2.97 Å and 4 Al (2 at 2.98 and 2 at 3.00 Å)", "Al3": "8 Rh (2 at 2.57 and 6 at 2.58 Å) and 6 Al at 2.98 Å"}, "lowest_mixture_of_other_formulas": [{"formula": "FeRh4Al3", "space_group": "Im-3m", "share_of_atoms": 0.667, "formation_energy_eV_per_atom": -0.949, "structure_is_from": "our own calculations"}, {"formula": "RhAl", "space_group": "Pm-3m", "share_of_atoms": 0.333, "formation_energy_eV_per_atom": -1.167, "structure_is_from": "the Materials Project"}], "energy_above_that_mixture_meV_per_atom": 5}, "structure": {"cell": {"a": 4.216, "b": 12.657, "c": 5.953}, "sites": [["Fe", "2a", 0, 0, 0], ["Rh", "4l", 0, 0.5, 0.251], ["Rh", "8n", 0, 0.1673, 0.2508], ["Al", "2d", 0, 0, 0.5], ["Al", "4i", 0, 0.3342, 0], ["Al", "4j", 0, 0.3333, 0.5]], "relaxed_in": "r²SCAN", "before_relaxation": {"source": "a guess, made by putting other elements into another crystal's structure, and relaxing or resizing it with learned potentials", "space_group": "Cmmm", "cell": {"a": 4.216, "b": 12.652, "c": 5.963}, "sites": [["Fe", "2a", 0, 0, 0], ["Rh", "4l", 0, 0.5, 0.2518], ["Rh", "8n", 0, 0.1676, 0.2507], ["Al", "2d", 0, 0, 0.5], ["Al", "4i", 0, 0.3349, 0], ["Al", "4j", 0, 0.3334, 0.5]]}}, "notes_on_the_results": {"notes": ["The relaxed crystal is itself among the listed phases, one built by analogy with a form of MnRh₆Al₅."]}, "run_times": {"relaxation_and_ground_state": ["The learned potential PET-OMat, first guess at the structure, which DFT may not use (12 atoms): 9 s on 4 vCPUs (AMD EPYC).", "r²SCAN single point, 2 runs (12 atoms): 14 s (72 k-points, spin-polarised) and 15 s (320 k-points, light settings) on 4 vCPUs (AMD EPYC).", "r²SCAN single point, 10 runs (spin-polarised): from 8 s (12 atoms, 420 k-points, light settings) to 26 s (24 atoms, 210 k-points, light settings) on 16 vCPUs (AMD EPYC), summing to 2.4 min.", "r²SCAN relaxation, 2 runs (12 atoms, spin-polarised): 16 s (270 k-points, 5 steps) and 22 s (540 k-points, 4 steps) on 16 vCPUs (AMD EPYC).", "r²SCAN single point with band energies (24 atoms, 270 k-points, bands at 150 k-points, spin-polarised): 55 s on 16 vCPUs (AMD EPYC).", "Together these used 66 vCPU-minutes."]}}